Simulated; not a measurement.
{"material": "amorphous Zr₅₈Nb₂₆Al₁₆ oxide", "family": "amorphous high-κ oxides", "design": {"base": "Zr", "second": "Nb", "second_percent": 26, "third": "Al", "third_percent": 16, "fourth": null, "fourth_percent": 0, "nitrogen": 0}, "nominal_atomic_percent": {"Al": 5.25, "Nb": 8.52, "O": 67.21, "Zr": 19.02}, "method": "One cell of this glass, which learned potentials quenched from the melt and DFT then relaxed. One cell's values scatter about the glass's. Springs kept the hot anions from pairing. So fast a quench leaves more disorder than a real glass has, and the composition may really crystallise or unmix. VASP then calculated the cells in r²SCAN+rVV10 at one k-point, without spin. A cell counts as relaxed if no force is over 0.15 eV/Å. A learned potential proposes how the ions follow a strain or a field, and directions in which it slides are pinned. That can leave one cell's modulus a fifth too high. The moduli are Voigt's averages, an upper bound. Neighbours are counted within 1.32 times the cation's usual distance to its three nearest anions, and their means are over the cations. The mean bond length averages each kind of bond's median. The formation energy is from the elements' crystals and molecules, whose runs had their own cutoff and k-meshes, with no correction. The electrons' responses are plain r²SCAN's. The spectrum is of independent electrons on a finer mesh, with the empty bands raised by HSE06's shift. Tauc's line is fitted where α is 30,000 to 200,000 per cm, and no gap is given where it ends well below the cells' lowest transitions. The index is at 633 nm, from ε∞ in a finite field, with that spectrum's dispersion.", "check_against_measurements": {"summary": "Against measurements on dense films and bulk glasses of oxides and oxynitrides, this method's mean error, and its root-mean-square error in a change, were: density 1% low and 5% (45 cases); Young's modulus 18% low and 21% (29 cases); index 1% high and 3% (34 cases); dielectric constant κ 3% low and 37% (76 cases); Tauc gap 13% low and 23% (31 cases, and 1 with no value). Over amorphous materials of all sorts, they were 1% high and 2% for 50 bond lengths, and 1% high and 13% for 53 coordination numbers. No formation energy or thermal conductivity was compared.", "properties": {"density": {"bar": "met", "least_change_taken_as_resolved": "12%"}, "Young's modulus": {"bar": "missed, with an error in a change of 21% (23% among films), against a bar of 11% and 64% for predicting no change", "least_change_taken_as_resolved": "26%"}, "refractive index": {"bar": "missed, with an error in a change of 4.1% among films, against a bar of 3.5% and 19% for predicting no change", "least_change_taken_as_resolved": "7%"}, "dielectric constant κ": {"bar": "missed, with an error in a change of 37% (45% among films), against a bar of 15% and 90% for predicting no change", "least_change_taken_as_resolved": "57%"}, "Tauc gap": {"bar": "missed, with an error in a change of 23%, against a bar of 9% and 39% for predicting no change", "least_change_taken_as_resolved": "26%"}, "mean bond length": {"bar": "missed, with an error in a change of 2.7% among films, against a bar of 2% and 22% for predicting no change", "least_change_taken_as_resolved": "4%"}, "mean coordination number": {"bar": "missed, with an error in a change of 13% (15% among films), against a bar of 10% and 69% for predicting no change", "least_change_taken_as_resolved": "17%"}}}, "known_limit": "In the comparison with measurements, five of nine films with much La or Zr had a calculated κ of 1.6 to 1.8 times the measured one, though two of LaLuO₃ had a third too little. So a rise in κ that comes from adding either may not be real.", "atoms_in_the_cell": {"Al": 5, "Nb": 9, "O": 68, "Zr": 19}, "density_g_per_cm3": 4.967, "youngs_modulus_gpa": 127.225, "mean_coordination": 6.061, "mean_bond_length_angstrom": 2.059, "formation_energy_ev_per_atom": -3.351, "static_dielectric_constant": 20.069, "refractive_index": 2.147, "tauc_gap_ev": 4.497, "bulk_modulus_gpa": 114.013, "shear_modulus_gpa": 48.411, "electronic_dielectric_constant": 4.43, "hse06_gap_between_levels_at_gamma_ev": 4.635, "failures": [], "structure_from_the_learned_potential": {"cubic_cell_side_angstrom": 10.841, "positions_angstrom": {"Al": [[7.071, 7.739, 2.088], [8.473, 1.115, 10.222], [8.705, 10.396, 4.771], [0.686, 6.334, 9.209], [5.248, 8.514, 10.116]], "Nb": [[0.738, 1.296, 4.356], [2.553, 3.86, 0.626], [0.197, 4.927, 6.123], [5.439, 0.91, 6.107], [6.646, 4.181, 7.155], [4.284, 1.1, 9.736], [2.021, 0.15, 6.919], [7.097, 0.264, 2.408], [9.591, 5.61, 3.095]], "O": [[10.667, 5.345, 7.954], [5.581, 1.141, 2.086], [8.767, 9.33, 6.155], [3.545, 6.586, 7.895], [5.725, 4.388, 8.823], [9.716, 5.752, 5.03], [10.12, 0.871, 0.144], [1.74, 10.691, 4.545], [7.865, 6.495, 3.184], [5.114, 1.173, 8.138], [6.405, 8.257, 8.843], [3.468, 1.41, 6.266], [8.998, 10.048, 3.057], [4.906, 2.357, 4.519], [1.865, 5.224, 9.833], [8.612, 8.065, 1.187], [5.982, 7.911, 5.165], [7.676, 5.483, 10.168], [3.095, 7.716, 2.406], [5.554, 2.166, 10.561], [0.282, 6.6, 2.937], [4.217, 4.842, 10.652], [1.158, 6.673, 5.8], [9.73, 3.65, 3.509], [0.96, 7.904, 8.52], [10.041, 6.406, 10.136], [7.085, 4.256, 4.881], [8.412, 0.892, 8.524], [3.451, 2.643, 1.6], [7.786, 0.034, 0.631], [4.704, 10.661, 4.614], [1.442, 4.523, 4.621], [2.549, 0.602, 8.664], [7.233, 0.576, 4.479], [6.69, 6.02, 6.627], [0.796, 9.084, 1.107], [2.934, 2.753, 9.738], [5.883, 4.92, 1.678], [2.137, 4.192, 7.043], [2.363, 0.425, 0.259], [9.737, 3.426, 6.057], [3.378, 9.651, 6.988], [4.038, 5.283, 4.444], [2.263, 2.354, 3.871], [3.726, 7.787, 10.686], [0.816, 3.029, 0.59], [9.636, 0.999, 5.233], [10.828, 1.226, 2.652], [3.627, 10.174, 2.43], [6.231, 10.188, 6.703], [8.251, 3.82, 8.12], [0.156, 0.279, 8.262], [4.716, 3.937, 6.744], [10.603, 2.832, 8.987], [3.177, 7.849, 4.937], [6.966, 2.259, 6.397], [6.236, 7.6, 0.464], [2.654, 5.262, 1.933], [9.487, 9.227, 9.899], [6.429, 9.326, 2.679], [5.462, 7.108, 2.871], [0.855, 9.434, 6.552], [8.731, 7.641, 7.999], [4.665, 10.152, 10.375], [8.095, 2.023, 2.601], [8.33, 2.846, 10.777], [9.595, 4.728, 1.286], [0.926, 1.75, 6.304]], "Zr": [[4.507, 8.811, 3.768], [4.337, 6.353, 1.287], [9.41, 4.487, 9.706], [9.753, 1.869, 7.439], [8.199, 7.503, 10.03], [9.8, 2.705, 1.628], [6.019, 5.926, 4.504], [1.065, 1.43, 9.913], [6.298, 4.046, 0.001], [2.725, 9.36, 0.87], [2.413, 7.899, 6.889], [10.177, 9.118, 7.93], [8.186, 2.601, 4.605], [9.817, 9.736, 1.13], [2.15, 6.372, 3.884], [3.223, 3.517, 5.398], [3.543, 4.721, 8.491], [3.882, 1.253, 3.191], [7.04, 8.304, 6.881]]}}, "structure_relaxed_by_dft": {"cubic_cell_side_angstrom": 10.823, "positions_angstrom": {"Al": [[7.055, 7.71, 2.09], [8.439, 1.093, 10.221], [8.7, 10.379, 4.771], [0.698, 6.335, 9.207], [5.242, 8.484, 10.088]], "Nb": [[0.729, 1.347, 4.337], [2.543, 3.856, 0.618], [0.198, 4.91, 6.122], [5.435, 0.89, 6.114], [6.641, 4.166, 7.145], [4.249, 1.089, 9.731], [1.979, 0.172, 6.875], [7.094, 0.247, 2.407], [9.567, 5.618, 3.094]], "O": [[10.66, 5.327, 7.964], [5.587, 1.137, 2.055], [8.763, 9.31, 6.15], [3.572, 6.595, 7.873], [5.733, 4.431, 8.819], [9.704, 5.759, 5.021], [10.1, 0.865, 0.132], [1.685, 10.693, 4.561], [7.837, 6.488, 3.206], [5.066, 1.146, 8.107], [6.407, 8.226, 8.83], [3.448, 1.406, 6.217], [8.991, 10.044, 3.059], [4.949, 2.351, 4.522], [1.883, 5.236, 9.831], [8.607, 8.028, 1.212], [5.958, 7.899, 5.16], [7.686, 5.466, 10.169], [3.092, 7.705, 2.397], [5.547, 2.15, 10.51], [0.29, 6.582, 2.923], [4.22, 4.827, 10.648], [1.154, 6.648, 5.792], [9.711, 3.652, 3.499], [0.971, 7.897, 8.511], [10.042, 6.399, 10.138], [7.068, 4.245, 4.891], [8.357, 0.862, 8.528], [3.432, 2.607, 1.564], [7.777, 10.817, 0.631], [4.687, 10.637, 4.616], [1.419, 4.488, 4.617], [2.521, 0.653, 8.609], [7.218, 0.565, 4.475], [6.703, 6.008, 6.614], [0.811, 9.074, 1.102], [2.919, 2.767, 9.712], [5.884, 4.9, 1.687], [2.145, 4.219, 7.043], [2.382, 0.429, 0.207], [9.685, 3.44, 6.037], [3.363, 9.669, 6.976], [4.022, 5.268, 4.468], [2.291, 2.361, 3.85], [3.722, 7.755, 10.659], [0.786, 3.055, 0.557], [9.616, 1.01, 5.236], [10.807, 1.243, 2.64], [3.609, 10.173, 2.43], [6.24, 10.156, 6.692], [8.233, 3.795, 8.139], [0.127, 0.302, 8.192], [4.727, 3.884, 6.763], [10.572, 2.819, 8.936], [3.16, 7.84, 4.929], [7.006, 2.239, 6.409], [6.231, 7.574, 0.459], [2.663, 5.235, 1.947], [9.485, 9.206, 9.891], [6.417, 9.297, 2.683], [5.451, 7.089, 2.865], [0.85, 9.408, 6.529], [8.734, 7.608, 7.993], [4.655, 10.118, 10.357], [8.071, 2.015, 2.585], [8.316, 2.826, 10.769], [9.559, 4.735, 1.288], [0.932, 1.821, 6.273]], "Zr": [[4.495, 8.801, 3.767], [4.333, 6.34, 1.288], [9.423, 4.483, 9.705], [9.644, 1.874, 7.419], [8.186, 7.482, 10.025], [9.769, 2.716, 1.618], [6.007, 5.914, 4.5], [1.042, 1.442, 9.863], [6.302, 4.032, 0.001], [2.737, 9.342, 0.858], [2.416, 7.906, 6.868], [10.154, 9.104, 7.916], [8.151, 2.598, 4.586], [9.807, 9.706, 1.125], [2.146, 6.35, 3.877], [3.209, 3.492, 5.417], [3.561, 4.736, 8.495], [3.911, 1.268, 3.179], [7.039, 8.267, 6.873]]}}, "run_times": ["melt and quench on the learned potential PET-MAD-S 1.6 (with VASP's single points, to correct its pressure), 6 runs (100 to 103 atoms): 5,716 to 7,859 s each on 4 vCPUs (AMD EPYC).", "r²SCAN+rVV10 relaxation in VASP, 6 runs (100 to 103 atoms): 296 to 1,296 s each on 16 vCPUs (AMD EPYC, Intel Xeon).", "r²SCAN response to a field in VASP, 4 runs (100 to 101 atoms): 1,441 to 2,688 s each on 16 vCPUs (AMD EPYC).", "r²SCAN+rVV10 force constants in VASP, 4 runs (100 to 101 atoms): 677 to 1,364 s each on 16 vCPUs (AMD EPYC).", "r²SCAN+rVV10 elastic constants in VASP, 6 runs (100 to 103 atoms): 777 to 1,376 s each on 16 vCPUs (AMD EPYC).", "HSE06 levels in VASP, 4 runs (100 to 101 atoms): 185 to 328 s each on 16 vCPUs (AMD EPYC, Intel Xeon).", "r²SCAN optical spectrum in VASP, 4 runs (100 to 101 atoms): 594 to 937 s each on 16 vCPUs (AMD EPYC, Intel Xeon)."]}